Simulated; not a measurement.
{"formula": "CeAl2", "space_group": "Fd-3m", "property": "the elastic constants, and the bulk, shear and Young's moduli", "method": {"name": "small strains, starting from the crystal as relaxed in vdW-DF2", "program": "VASP 6.6.1", "run_in": "vdW-DF2", "as_run": ["VASP strained the relaxed crystal, in vdW-DF2."], "in_general": "The cell is strained slightly along each independent direction, its atoms are relaxed, and the elastic constants are read from the stresses, in the ground state's own method and magnetic order. The moduli are Hill's means for a dense polycrystal at 0 K. They say how a perfect crystal gives at first, and nothing of when it yields or breaks. Our DFT code, VASP or ABINIT gives the forces and stresses, and our own scripts fit the constants to them. Outside our DFT code they also relax the atoms, and they correct VASP's stress for its cutoff."}, "notes": ["VASP strained the relaxed crystal, in vdW-DF2."], "caution": "Some of these results are doubtful; see the notes after them.", "structure": {"origin_choice": 2, "cell": {"a": 8.124}, "sites": [["Ce", "8a", 0.125, 0.125, 0.125], ["Al", "16d", 0.5, 0.5, 0.5]], "relaxed_in": "vdW-DF2", "starting_structure": "a measured one from the Crystallography Open Database"}, "values": {"bulk_modulus_in_GPa": null, "shear_modulus_in_GPa": null, "Young's_modulus_in_GPa": null}, "notes_on_the_results": {"notes": ["Stiffness: no reliable result. A strained cell lies 2.2 meV per atom lower than it would if its stress were linear in the strain, so the stresses give no reliable elastic constants. That can happen where a strain lets an open shell's orbitals or spins settle into another state, or where the crystal is near an instability.", "A linear fit to the stresses all the same gives, in GPa, C₁₁ = 128, C₁₂ = 31.9, C₄₄ = 36.8 (atoms relaxed under strains of about 2%). Hill's mean of those gives a bulk modulus of 63.9 GPa and a shear modulus of 40.9 GPa. These numbers may be far off, and don't count as results."]}, "run_times": {"this_calculation": ["The learned potential PET-OMat, finite-difference Hessian to precondition DFT's relaxation, 3 runs (6 atoms): 1 to 12 s each on 4 vCPUs (AMD EPYC), summing to 24 s.", "VASP, vdW-DF2 relaxation in a fixed cell for the elastic constants, 3 runs (6 atoms, 12×12×12 k-mesh, spin-polarised): from 4.2 min (1 step) to 60 min (3 steps) on 16 vCPUs (AMD EPYC), summing to 86 min.", "Together these used 23 vCPU-hours."]}}